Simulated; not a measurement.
{"formula": "Y3CoPt", "space_group": "P2_1/c", "property": "orbital make-up of the electronic states", "method": {"name": "r²SCAN, with Löwdin's projections of the states", "program": "our DFT code", "known_error": "In our tests on 61 crystals, our DFT code and VASP agreed within 0.05 eV on a centre and 1 point on a share nine times in ten, but another choice of orbitals often changes a share by 10 to 60% of itself, and typically moves a centre by 0.1 eV, or by 0.3 for an early metal's d and 0.7 for a metal's p."}, "notes": ["Our DFT code projects the states on free atoms' orbitals, made orthogonal by Löwdin's method, and our own script averages over energy, so counts and shares are approximate.", "The values leave out spin–orbit coupling.", "The remaining notes are on the crystal's structure and ground state.", "r²SCAN puts the magnetic metals Cr, Fe and Co too low in energy beside many of their compounds, so one that has been made can seem unstable, most of all where that element is among its competing phases.", "r²SCAN can give a metal moments that are too large, or that the real one lacks, and can choose the wrong order."], "values": {"filled_shells": null, "shares_at_the_fermi_level_percent": null}, "structure": {"cell": {"a": 7.333, "b": 6.777, "c": 10.892, "beta": 120.11}, "sites": [["Y", "4e", 0.1006, 0.1907, 0.2307], ["Y", "4e", 0.3031, 0.5082, 0.0646], ["Y", "4e", 0.3397, 0.5026, 0.5622], ["Co", "4e", 0.0164, 0.7028, 0.5654], ["Pt", "4e", 0.3166, 0.7218, 0.8197]], "relaxed_in": "r²SCAN", "starting_structure": "a calculated one from the Alexandria database"}, "ground_state": {"method": "r²SCAN", "program": "our DFT code", "energy_above_hull_meV_per_atom": 116, "magnetic_order": "antiferromagnetic"}, "notes_on_the_results": {"notes": ["A run for this analysis departs from the ground state's: a moment differs by 1.10 μB. So one of the two isn't converged, or they are in different states. For that reason its figures, which follow, don't count as the crystal's values. Filled states per atom, of the shells that this analysis covers, with their centre, and in brackets their mean energies around the 10% and the 90% mark: Y 4d, 2.1 electrons at −1.84 eV (−3.98 to −0.25); Co 3d, 8.0 electrons at −1.31 eV (−2.35 to −0.63); Pt 5d, 9.0 electrons at −3.61 eV (−3.99 to −2.50). Energies are from the Fermi level, and states are counted down to −12 eV, or −17 for Y 4d. A shell may have gaps between its marks, and a little weight in a distant band can pull either one far out. The d shell of Y is wide enough to take in part of its neighbours' states, so its count can be too high.", "A run for this analysis departs from the ground state's: a moment differs by 1.10 μB. So one of the two isn't converged, or they are in different states. For that reason its figures, which follow, don't count as the crystal's values. States at the Fermi level, per eV and per atom of each element: Y 4d 0.741, Co 3d 0.705 and Pt 5d 0.163. So the states there are 58% Y 4d, 18% Co 3d, 4% Pt 5d and 20% in other orbitals. The d shell of Y is wide enough to take in part of its neighbours' states, so its share can be too high. All the states, of both spins, per eV and atom: 0.769 at the Fermi level. Below it they average 0.881 over 0.3 eV and 1.293 over 1.5 eV, and above it 0.787 and 0.897. Within 1.5 eV of the Fermi level, and averaged over about 0.1 eV, that density is highest (2.15) at −1.45 eV, and stays above half of that from −1.78 to −0.68 eV, which reaches beyond those 1.5 eV. It is lowest (0.64) at −0.50 eV."]}, "run_times": {"this_property": ["Our DFT code, r²SCAN single point with density of states, 2 runs (40 atoms, 72 k-points, 420-point k-mesh for the density of states, spin-polarised): 19 to 22 min each on 16 vCPUs (Intel Xeon).", "Our DFT code, r²SCAN single point with density of states, 2 runs (40 atoms, 200 k-points, 420-point k-mesh for the density of states, spin-polarised): 19 to 24 min each on 32 vCPUs (Intel Xeon).", "Together these used 33 vCPU-hours."]}}